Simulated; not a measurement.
{"formula": "Ba2Ga2Ge", "space_group": "C2/m", "property": "Bader charges", "method": {"name": "r²SCAN, with Bader's analysis of the density", "program": "our DFT code", "known_error": "In our tests on over 100 crystals, our DFT code's and VASP's mean charges of an element differed by 0.01 e in the median, and by about 0.3 e at most, in perchlorates, where our DFT code's match a calculation with all the electrons."}, "notes": ["Sites are numbered by element in the order of the structure's list, and are given only where an element's atoms differ by 0.05 e or more.", "A Bader charge is not an oxidation state: in a salt it's usually smaller, and in an alloy it also counts how the atoms share the space.", "Our own script averages the atoms' charges, and gives any maximum of the density on a bond between two like atoms of a non-metal or metalloid to those atoms.", "Electrons between the atoms, as in an electride, count as an atom's unless the density has a maximum there."], "structure": {"cell": {"a": 12.766, "b": 4.341, "c": 11.909, "beta": 110.23}, "sites": [["Ba", "4i", 0.0989, 0, 0.3997], ["Ba", "4i", 0.2912, 0, 0.8612], ["Ga", "4i", 0.0255, 0, 0.9098], ["Ga", "4i", 0.3752, 0, 0.3661], ["Ge", "4i", 0.4327, 0, 0.1795]], "relaxed_in": "r²SCAN", "starting_structure": "a calculated one from the Alexandria database"}, "values": {"mean_charges_e": {"Ba": 1.17, "Ga": -0.66, "Ge": -1.04}, "charges_of_unlike_sites_e": {"Ba1": 1.14, "Ba2": 1.21, "Ga1": -0.38, "Ga2": -0.94}, "mean_basin_volumes_Å3": {"Ba": 30.8, "Ga": 31.2, "Ge": 30.9}}, "ground_state": {"method": "r²SCAN", "program": "our DFT code", "energy_above_hull_meV_per_atom": 77, "magnetic_order": "none"}, "run_times": {"this_property": ["Our DFT code, r²SCAN single point with Bader charges (10 atoms, 288 k-points): 15 s on 16 vCPUs (AMD EPYC)."]}}